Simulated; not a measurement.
{"series": "Exchange of acac in Al(acac)3 with a co-reactant, in the gas", "what_changes": "the co-reactant", "about": "These values are gathered from the members' own records, and the series may have further members that aren't given here. A pair of members is compared in the methods that have both. The methods disagree on it if two put it in opposite orders, each by more than any stated margin, and it's otherwise too close to tell if one is within that margin. Signs are counted likewise. A percentage is null where the mean size is within the margin. Agreement between methods doesn't show that they're right.", "quantities": [{"quantity": "the reaction's enthalpy at 298 K, in kJ/mol", "methods_and_checks": ["Single points, in Gaussian bases, on PBE0-D3(BJ) structures, with shared vibrational and spin–orbit terms. CCSD(T) is in a triple-zeta basis, with MP2's correction to quadruple zeta. A member may never have been made. The check that follows covers only the members that are marked as within it. On 30 measured exchange enthalpies (nearly all the mean, per ligand, of replacing all of a centre's halides, methyls or hydrides with HF or water), ωB97M-V is off by a mean of 5 kJ/mol (11%), and passes the marks that were set beforehand."], "members": [{"member": "HF, which leaves F on the centre and gives H–acac", "ωB97M-V": 21.2, "PBE0-D3(BJ)": 13.6, "r²SCAN-D4": 16.6, "ωB97M(2)": 20.5}, {"member": "NH3, which leaves NH2 on the centre and gives H–acac", "ωB97M-V": 134.3, "PBE0-D3(BJ)": 124.8, "r²SCAN-D4": 134.3, "ωB97M(2)": 132.7}, {"member": "H2O, which leaves OH on the centre and gives H–acac", "ωB97M-V": 83.9, "PBE0-D3(BJ)": 75.7, "r²SCAN-D4": 81.0, "ωB97M(2)": 82.2}], "agreement": {"margin": 4.0, "all methods": {"on_each_member's_sign": {"agree": 3, "disagree": 0}, "on_each_pair's_order": {"agree": 3, "disagree": 0}}, "PBE0-D3(BJ) against ωB97M-V": {"on_each_member's_sign": {"agree": 3, "disagree": 0}, "on_each_pair's_order": {"agree": 3, "disagree": 0}, "mean_difference": -8.43, "mean_absolute_difference_as_percent_of_the_mean_size": 10.6, "mean_absolute_difference_in_changes_between_members_as_percent_of_their_mean_size": 1.7}, "r²SCAN-D4 against ωB97M-V": {"on_each_member's_sign": {"agree": 3, "disagree": 0}, "on_each_pair's_order": {"agree": 3, "disagree": 0}, "mean_difference": -2.5, "mean_absolute_difference_as_percent_of_the_mean_size": 3.1, "mean_absolute_difference_in_changes_between_members_as_percent_of_their_mean_size": 4.1}, "ωB97M(2) against ωB97M-V": {"on_each_member's_sign": {"agree": 3, "disagree": 0}, "on_each_pair's_order": {"agree": 3, "disagree": 0}, "mean_difference": -1.33, "mean_absolute_difference_as_percent_of_the_mean_size": 1.7, "mean_absolute_difference_in_changes_between_members_as_percent_of_their_mean_size": 0.9}}}, {"quantity": "the saddle point's enthalpy over the separate reactants at 298 K, in kJ/mol", "methods_and_checks": ["Single points, in Gaussian bases, on PBE0-D3(BJ) structures, with shared vibrational and spin–orbit terms. CCSD(T) is in a triple-zeta basis, with MP2's correction to quadruple zeta. A member may never have been made. The check that follows covers only the members that are marked as within it. A check on 9 measured activation energies (of β-hydride elimination from alkyls of B, Al and Ga, and of the decay of SiH4, Si2H6 and GeH4) missed its marks, as only 5 gave a saddle in PBE0. With ωB97M-V added for such saddles, 9 of the same cases give one, and ωB97M-V is off by a mean of 10 kJ/mol (6.3%), and most on Si2H6, whose saddle lies under its products. Its changes between like molecules are 83% off, and too few are clear for a verdict. Any complex of the two reactants isn't calculated here. Where a Lewis acid meets a base such as NH3 or H2O, the barrier from their complex can be higher by 100 kJ/mol or more."], "members": [{"member": "HF, which leaves F on the centre and gives H–acac", "ωB97M-V": 106.7, "PBE0-D3(BJ)": 105.8, "r²SCAN-D4": 102.1, "ωB97M(2)": 113.0}, {"member": "NH3, which leaves NH2 on the centre and gives H–acac", "note": "PBE0-D3(BJ) gave no saddle here that could be followed down to both sides, so for this barrier the structures and vibrations of the saddle and the reactants are ωB97M-V's. In enthalpy the saddle lies below the separate products, so parting those takes more than this barrier.", "ωB97M-V": 132.0, "PBE0-D3(BJ)": 126.2, "r²SCAN-D4": 131.0, "ωB97M(2)": 134.2}, {"member": "H2O, which leaves OH on the centre and gives H–acac", "note": "PBE0-D3(BJ) gave no saddle here that could be followed down to both sides, so for this barrier the structures and vibrations of the saddle and the reactants are ωB97M-V's.", "ωB97M-V": 84.5, "PBE0-D3(BJ)": 81.1, "r²SCAN-D4": 79.9, "ωB97M(2)": 87.8}], "agreement": {"margin": 4.0, "all methods": {"on_each_member's_sign": {"agree": 3, "disagree": 0}, "on_each_pair's_order": {"agree": 3, "disagree": 0}}, "PBE0-D3(BJ) against ωB97M-V": {"on_each_member's_sign": {"agree": 3, "disagree": 0}, "on_each_pair's_order": {"agree": 3, "disagree": 0}, "mean_difference": -3.37, "mean_absolute_difference_as_percent_of_the_mean_size": 3.1, "mean_absolute_difference_in_changes_between_members_as_percent_of_their_mean_size": 10.3}, "r²SCAN-D4 against ωB97M-V": {"on_each_member's_sign": {"agree": 3, "disagree": 0}, "on_each_pair's_order": {"agree": 3, "disagree": 0}, "mean_difference": -3.4, "mean_absolute_difference_as_percent_of_the_mean_size": 3.2, "mean_absolute_difference_in_changes_between_members_as_percent_of_their_mean_size": 7.6}, "ωB97M(2) against ωB97M-V": {"on_each_member's_sign": {"agree": 3, "disagree": 0}, "on_each_pair's_order": {"agree": 3, "disagree": 0}, "mean_difference": 3.93, "mean_absolute_difference_as_percent_of_the_mean_size": 3.7, "mean_absolute_difference_in_changes_between_members_as_percent_of_their_mean_size": 8.6}}}]}